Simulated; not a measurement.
{"series": "Mg adatoms on α-quartz SiO₂(0001), with different endings", "what_changes": "the surface's ending", "about": "These values are gathered from the members' own records, and the series may have further members that aren't given here. A pair of members is compared in the methods that have both. The methods disagree on it if two put it in opposite orders, each by more than any stated margin, and it's otherwise too close to tell if one is within that margin. Signs are counted likewise. A percentage is null where the mean size is within the margin. Agreement between methods doesn't show that they're right.", "quantities": [{"quantity": "barrier for hopping, in the easiest direction, in eV", "methods_and_checks": ["Plane-wave PAW in the DFT code. Sites and paths were searched on a learned potential that was corrected to each member's first method, and were converged in every semilocal one, while any hybrid's values are single points. A barrier for hopping is the highest saddle on the lowest route that was found from the adatom's lowest site to a copy of it, less that site's energy. On flat faces, mostly of metals, r²SCAN+rVV10's barriers have a median error of 26% against 87 measurements, which misses our mark of 20%. Only 9 of them weren't on metals."], "members": [{"member": "bare α-quartz SiO₂(0001), closed by siloxane bridges", "r²SCAN+rVV10": 0.013, "rev-vdW-DF2": 0.014, "PBEsol": 0.005, "HSE06": 0.003}, {"member": "α-quartz SiO₂(0001) with 9.7 geminal silanols per nm²", "note": "Its own record lists a doubt, and the adatom is only metastable on the surface. The search's lowest site opens no bond of the surface's caps. A separate start, with the atom inside one of the surface's bonds to H, ended with one O–H bond open, 2.19 eV lower in r²SCAN+rVV10. So any barriers are those of a metastable adatom, and the barrier to that reaction wasn't calculated. Any adsorption energy in this series is that of the opened structure.", "r²SCAN+rVV10": 0.043, "rev-vdW-DF2": 0.028}], "agreement": {"margin": 0.02, "all methods": {"on_each_member's_sign": {"agree": 1, "disagree": 0, "too_close_to_tell": 1}, "on_each_pair's_order": {"agree": 0, "disagree": 0, "too_close_to_tell": 1}}, "rev-vdW-DF2 against r²SCAN+rVV10": {"on_each_member's_sign": {"agree": 1, "disagree": 0, "too_close_to_tell": 1}, "on_each_pair's_order": {"agree": 0, "disagree": 0, "too_close_to_tell": 1}, "mean_difference": -0.007, "mean_absolute_difference_as_percent_of_the_mean_size": 28.6, "mean_absolute_difference_in_changes_between_members_as_percent_of_their_mean_size": 53.3}}}, {"quantity": "adsorption energy, in eV", "methods_and_checks": ["Plane-wave PAW in the DFT code. Sites and paths were searched on a learned potential that was corrected to each member's first method, and were converged in every semilocal one, while any hybrid's values are single points. An adsorption energy is from the clean slab and the free atom, and is negative where the atom binds. Against 26 measured adsorption energies of metal atoms, nearly all on metals, r²SCAN+rVV10's median error is 26% (0.53 eV; always guessing the measured median gives 15%), and it binds too strongly in 21. That misses our mark of 10%."], "members": [{"member": "bare α-quartz SiO₂(0001), closed by siloxane bridges", "r²SCAN+rVV10": -0.105, "rev-vdW-DF2": -0.123, "PBEsol": -0.031, "HSE06+D3(BJ)": -0.256}, {"member": "α-quartz SiO₂(0001) with 9.7 geminal silanols per nm²", "note": "Its own record lists a doubt, and the adatom is only metastable on the surface. The search's lowest site opens no bond of the surface's caps. A separate start, with the atom inside one of the surface's bonds to H, ended with one O–H bond open, 2.19 eV lower in r²SCAN+rVV10. So any barriers are those of a metastable adatom, and the barrier to that reaction wasn't calculated. Any adsorption energy in this series is that of the opened structure.", "r²SCAN+rVV10": -2.317, "rev-vdW-DF2": -1.98, "PBEsol": -1.919}], "agreement": {"margin": 0.02, "all methods": {"on_each_member's_sign": {"agree": 2, "disagree": 0}, "on_each_pair's_order": {"agree": 1, "disagree": 0}}, "rev-vdW-DF2 against r²SCAN+rVV10": {"on_each_member's_sign": {"agree": 2, "disagree": 0}, "on_each_pair's_order": {"agree": 1, "disagree": 0}, "mean_difference": 0.16, "mean_absolute_difference_as_percent_of_the_mean_size": 14.7, "mean_absolute_difference_in_changes_between_members_as_percent_of_their_mean_size": 16.0}, "PBEsol against r²SCAN+rVV10": {"on_each_member's_sign": {"agree": 2, "disagree": 0}, "on_each_pair's_order": {"agree": 1, "disagree": 0}, "mean_difference": 0.236, "mean_absolute_difference_as_percent_of_the_mean_size": 19.5, "mean_absolute_difference_in_changes_between_members_as_percent_of_their_mean_size": 14.6}}}]}